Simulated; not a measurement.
{"formula": "Nd2MoTe3O12", "space_group": "Pnma", "property": "Bader charges", "method": {"name": "r²SCAN+rVV10, with Bader's analysis of the density", "program": "our DFT code", "known_error": "In our tests on ten compounds of lanthanides with 4f in the core, our DFT code's charge on the lanthanide was 0.03 to 0.08 e higher than VASP's, and no other element's differed by more."}, "notes": ["Sites are numbered by element in the order of the structure's list, and are given only where an element's atoms differ by 0.05 e or more.", "A Bader charge is not an oxidation state: in a salt it's usually smaller, and in an alloy it also counts how the atoms share the space.", "Our own script averages the atoms' charges, and gives any maximum of the density on a bond between two like atoms of a non-metal or metalloid to those atoms.", "The values leave out spin–orbit coupling.", "The remaining notes are on the crystal's structure and ground state.", "Nd is calculated as trivalent, with its 4f electrons held in the core, so their moment and levels are left out. Its PAW file is pslibrary's, regenerated with an added f projector that was set by agreement with VASP.", "The gap in r²SCAN+rVV10 is usually too narrow, but the 4f levels that are left out, above all Pr's and Tb's, can really lie inside a wide gap, and make the real one narrower still.", "The ground state's values with spin–orbit coupling are our DFT code's without it, plus the changes that VASP finds in r²SCAN, since our DFT code can't add it with our PAW files that hold 4f electrons in the core."], "values": {"mean_charges_e": {"Nd": 2.3, "Mo": 2.72, "Te": 2.41, "O": -1.21}, "charges_of_unlike_sites_e": {"O1": -1.32, "O2": -1.15, "O3": -0.97, "O4": -1.23, "O5": -1.3, "O6": -1.29, "O7": -1.25, "O8": -1.1}, "mean_basin_volumes_Å3": {"Nd": 15.7, "Mo": 10.4, "Te": 17.0, "O": 14.3}}, "structure": {"cell": {"a": 17.582, "b": 11.33, "c": 5.32}, "sites": [["Nd", "8d", 0.063, 0.0772, 0.2464], ["Mo", "4c", 0.1808, 0.25, 0.7355], ["Te", "4c", 0.4514, 0.25, 0.785], ["Te", "8d", 0.1733, 0.5899, 0.7292], ["O", "4c", 0.0364, 0.25, 0.493], ["O", "4c", 0.1228, 0.25, 0.0153], ["O", "4c", 0.2726, 0.25, 0.8495], ["O", "4c", 0.3544, 0.25, 0.3538], ["O", "8d", 0.0116, 0.6181, 0.1055], ["O", "8d", 0.0746, 0.5665, 0.5914], ["O", "8d", 0.1632, 0.5157, 0.0346], ["O", "8d", 0.1737, 0.1213, 0.5416]], "relaxed_in": "r²SCAN+rVV10", "starting_structure": "a measured one from the Crystallography Open Database"}, "ground_state": {"method": "r²SCAN+rVV10", "program": "our DFT code", "energy_above_hull_meV_per_atom": 0, "magnetic_order_without_4f_moments": "none"}, "run_times": {"this_property": ["Our DFT code, r²SCAN+rVV10 single point with Bader charges (72 atoms, 48 k-points): 3.9 min on 16 vCPUs (Intel Xeon)."]}}